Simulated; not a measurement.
{"formula": "RbCON4H", "space_group": "P-1", "property": "lattice thermal conductivity", "of": {"temperature_K": 600}, "method": {"name": "the phonons' Boltzmann equation with three-phonon, four-phonon and isotope scattering, and wave-like tunnelling between branches, on forces from r²SCAN", "program": "The DFT code, phono3py 4.13 and FourPhonon 1.3, with our own scripts for the force constants", "known_error": "In our tests near 300 K, some in PBEsol, crystals that were too anharmonic for this method or had imaginary modes came out at 0.3 to 4 times the measured value."}, "notes": ["An element's sites are numbered in the order in which the structure lists them.", "Wavevectors q are in the reciprocal axes of the conventional cell.", "The remaining notes are on the crystal's structure and ground state.", "The gap in r²SCAN is typically 20 to 30% too narrow, by our tests."], "caution": "Some of these results are doubtful; see the notes after them.", "structure": {"cell": {"a": 4.915, "b": 7.229, "c": 7.417, "alpha": 64.48, "beta": 72.08, "gamma": 89.65}, "sites": [["Rb", "2i", 0.1151, 0.4226, 0.2714], ["C", "2i", 0.3817, 0.9154, 0.7825], ["O", "2i", 0.3362, 0.7252, 0.8359], ["N", "2i", 0.1853, 0.0505, 0.7544], ["N", "2i", 0.3093, 0.2421, 0.6971], ["N", "2i", 0.37, 0.9677, 0.2603], ["N", "2i", 0.4257, 0.7722, 0.3104], ["H", "2i", -0.0289, 0.0243, 0.7644]], "relaxed_in": "r²SCAN", "starting_structure": "a measured one from the Crystallography Open Database"}, "values": {"conductivity_W_per_m_K": null}, "ground_state": {"method": "r²SCAN", "program": "dft", "energy_above_hull_meV_per_atom": 208, "magnetic_order": "none"}, "notes_on_the_results": {"notes": ["The conductivity isn't settled, since the calculation gives its phonons a mean width of 44.1% of their frequencies, counting none as over 100%, which is too wide for the method, whose limit is 8%. That width may be the method's error, since the crystal has stiff bonds, with phonons up to 2967 cm⁻¹, and where such bonds swing, as in a molecular ion, this method can overstate four-phonon scattering. Without four-phonon scattering, whose calculated rates are unsure once they are so high, the mean width would be 5.9%. The fitted force constants give no imaginary phonon.", "The solution itself came to 1.25 W/(m K), as a mean over directions. That and the figures below may be far off, and count as no values. In our tests, crystals that were too anharmonic mostly came out at 0.4 to 0.9 times their measured conductivities, but CuI at 4 times. The force constants were fitted to the forces in 142 randomly displaced supercells, with Born charges found by perturbation theory with r²SCAN.", "By direction, the solution came to 2.08 W/(m K) along a, 1.44 along b and 0.31 along c, and its principal values are 0.12, 1.54 and 2.08. The lowest lies 16° from the normal to a and b.", "The heat capacity is 2.19 MJ/(m³ K). In displacements as large as classical thermal motion's, the cubic forces are 16% of the harmonic ones. The strongest bonds set that figure, which says little of a loosely held atom. Over all the modes, most of which carry little heat, the phonons' widths are on average 44.1% of their frequencies, and would be 5.9% without four-phonon scattering. Four-phonon collisions make 63% of the scattering of those that carry the heat.", "Half of the heat is carried by phonons below 46 cm⁻¹, and nine tenths below 188, in a spectrum that reaches 2967 and whose widest gap runs from 1731 to 2852. Half is carried by free paths of over 0.62 nm, in modes that hold 1.7% of the heat capacity. Half is carried by phonons that are faster than 2.2 km/s, and half by those that live longer than 0.43 ps. These medians follow whichever modes still carry the heat, so more scattering can raise them. Those figures are of the mean over directions. In the worst one, half of the heat is carried by modes that hold 0.59% of the heat capacity, and the carriers' velocities have a median component that way of 0.89 km/s, and their lifetimes a median of 0.48 ps. In the best, those are 1.8%, 2.1 km/s and 0.20 ps.", "By frequency, in steps of 100 cm⁻¹ from zero, the shares of the heat are 74, 19, 0, 0, 0 and 4%, with 4% above 600. By branch, counted from the lowest at each wavevector, the first 6 carry 10, 27, 17, 6, 4 and 2%, and the other 42 together 34%.", "These are the 8 modes with the largest shares of the heat on this mesh of 441 wavevectors, each with its number of equivalent wavevectors, its frequency, speed and lifetime, and their joint share: branch 2 at q = (0, 0, 1/7), ×2, 10 cm⁻¹, 2.8 km/s, 4.9 ps, 5.0%; branch 3 at q = (0, 1/7, 1/7), ×2, 22 cm⁻¹, 3.3 km/s, 2.3 ps, 3.4%; branch 3 at q = (1/9, 0, 0), ×2, 43 cm⁻¹, 4.5 km/s, 0.97 ps, 2.9%; branch 2 at q = (0, 1/7, 0), ×2, 16 cm⁻¹, 2.2 km/s, 2.7 ps, 1.7%; branch 2 at q = (1/9, −1/7, 0), ×2, 24 cm⁻¹, 2.3 km/s, 2.5 ps, 1.6%; branch 2 at q = (1/9, 0, 0), ×2, 16 cm⁻¹, 2.3 km/s, 2.1 ps, 1.6%; branch 3 at q = (0, 1/7, 0), ×2, 28 cm⁻¹, 3.7 km/s, 0.73 ps, 1.3%; branch 3 at q = (1/9, −1/7, 0), ×2, 46 cm⁻¹, 3.9 km/s, 0.61 ps, 1.2%. The modes nearest Γ also stand for the longer waves that the mesh misses, so their shares, and those of the lowest frequencies, depend on the mesh. The four-phonon rates are sampled at random, so the lifetime and share of a mode that is scattered mostly that way can be far off.", "It would be 32% higher without four-phonon scattering, the same with one isotope of each element, and the same by relaxation times, which treat every collision as resisting the flow. Tunnelling between modes gives 91% of it, or 1.1 W/(m K), which is left out of the shares of the heat above. In grains of 100 nm, whose walls scatter every phonon, it is 1.24 W/(m K), or 99% as much. That includes 1.1 W/(m K) of tunnelling, which was calculated again with the walls' scattering added to the modes' widths. Of the heat in those grains, tunnelling aside, half is carried below 47 cm⁻¹ and nine tenths below 189, and the lowest three branches carry 53%. With tunnelling, the conductivity within such a grain is 2.07 W/(m K) along a, 1.44 along b and 0.31 along c. Tunnelling isn't calculated again for the mean values without four-phonon scattering and with one isotope of each element, but is held at 1.1 W/(m K).", "By the fitted force constants, the lowest optical mode at Γ is 43 cm⁻¹, with 48% of its kinetic energy on Rb and 37% on N (10% on N2); and the lowest mode of the waves that double the cell, at q = (0, 1/2, 0), is 21 cm⁻¹, moving the atoms mostly along c, with 68% of its kinetic energy on Rb, 17% on N and 14% on O. Under 40 cm⁻¹ the fit can be off by tens of cm⁻¹, and can hide a weak instability. A mode can be low because its atoms are heavy, so these shares needn't show which atom is held most loosely.", "At 600 K its phonons are strongly damped. Heat then also shifts their frequencies, which is left out, and can change the value by a third or more. The widths and the four-phonon share may be too high, and the conductivity too low, since the crystal has stiff bonds, with phonons up to 2967 cm⁻¹, and where such bonds swing, as in a molecular ion, this method can overstate four-phonon scattering. Hydrogen's zero-point motion is large, and its effect on the force constants is left out. In our test, r²SCAN gave LiH 1.5 times its measured conductivity, and NaH 3 times a pressed pellet's.", "In its harmonic spectrum, by frozen waves, a mode at Γ or on the zone's boundary is too soft, beside the calculation's noise, to be sure of its frequency or that it's real."]}, "run_times": {"this_property": ["Drawing of randomly displaced supercells: 2 s on 4 vCPUs (AMD EPYC).", "r²SCAN single point, 72 runs: from 4 s (80 atoms, 4 k-points) to 23 s (80 atoms, 6 k-points) on 16 vCPUs, summing to 11 min.", "r²SCAN single point, 74 runs: from 5 s (48 atoms, 4 k-points) to 18 s (48 atoms, 2×2×2 k-mesh) on 4 vCPUs (AMD EPYC), summing to 11 min.", "r²SCAN DFPT permittivity and Born charges with their ground state (16 atoms, 45 k-points, further k-points of its own for the field's response): 10 s on 16 vCPUs (Intel Xeon).", "phono3py and FourPhonon, phonon Boltzmann transport with three-phonon scattering and randomly sampled four-phonon processes, after a fit of force constants to given forces (16 atoms, 441 three-phonon q-points): 13 min on 16 vCPUs (AMD EPYC).", "Together these used 7.1 vCPU-hours."]}}